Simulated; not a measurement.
{"formula": "CrPd2Pt5", "space_group": "I4/mmm", "property": "magnetic moments under pressure", "method": {"name": "r²SCAN, from cells of slightly less and more volume with the shape and atoms relaxed, at 0 K", "program": "dft", "known_error": "In our tests of r²SCAN on three strongly magnetic metals, the net moment's fall with pressure was within 12% of the measured one in two of them, but three times too small in YFe₂, and in 29 crystals whose d ln m/d ln V was 1 or more, another meta-GGA found no magnetic order in half, and typically differed by a factor of two in the rest."}, "notes": ["The values leave out spin–orbit coupling.", "The remaining notes are on the crystal's structure and ground state.", "r²SCAN can give a metal moments that are too large, or that the real one lacks, and can choose the wrong order."], "caution": "The crystal's structure or ground state is in some doubt; see the notes after the results.", "structure": {"cell": {"a": 3.91, "c": 15.649}, "sites": [["Cr", "2a", 0, 0, 0], ["Pd", "4e", 0, 0, 0.2527], ["Pt", "2b", 0, 0, 0.5], ["Pt", "8g", 0, 0.5, 0.1213]], "relaxed_in": "r²SCAN", "starting_structure": "a guess, made by putting other elements into another crystal's structure, and relaxing or resizing it with learned potentials"}, "values": {"log_moment_slope_with_log_volume": 0.76, "hydrostatic_bulk_modulus_GPa": 229}, "ground_state": {"method": "r²SCAN", "program": "dft", "energy_above_hull_meV_per_atom": 0, "magnetic_order": "antiferromagnetic", "kind_of_order_is_decided_in_this_method": false}, "notes_on_the_results": {"notes": ["With 2% less and more volume (steps of 0.02 in ln V), and the shape and atoms relaxed, in the same magnetic order, the pressure changes by +4.82 and −4.32 GPa, which is a bulk modulus of 229 GPa. Each 1% of volume changes a by 0.31% and c by 0.37%.", "The integral of the spin density's size, which is 0.49 μB per atom, changes by −1.56% when squeezed and by +1.49% when stretched, so d ln m/d ln V is 0.76.", "The remaining notes are on the crystal's structure and ground state.", "The magnetic order is undecided, since the lowest states are too close to rank with confidence."]}, "run_times": {"this_property": ["r²SCAN relaxation in a fixed cell, 8 runs (16 atoms, 400 k-points, spin-polarised): from 42 s to 72 s (both of those: 3 steps) on 16 vCPUs (AMD EPYC), summing to 7.5 min."]}}